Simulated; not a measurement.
{"formula": "Cd2SnSiAs4", "space_group": "I-42m", "property": "electronic permittivity and Born charges", "method": {"name": "HSE06 perturbation theory, with the ions held, on the structure from r²SCAN+rVV10", "program": "dft", "known_error": "In our tests of HSE06 on 19 crystals without moments, the electronic permittivity was typically 2% from the measured one, and at worst 35% too low."}, "notes": ["HSE06, or a U, can also open a gap in a crystal that is really a metal, and an insulator's response then doesn't apply to it.", "The structure's stability wasn't tested in HSE06."], "caution": "Some of these results are doubtful; see the notes after them.", "structure": {"cell": {"a": 5.803, "c": 12.229}, "sites": [["Cd", "4d", 0, 0.5, 0.25], ["Sn", "2a", 0, 0, 0], ["Si", "2b", 0, 0, 0.5], ["As", "8i", 0.2289, 0.2289, 0.3814]], "relaxed_in": "r²SCAN+rVV10", "starting_structure": "a calculated one from the Alexandria database"}, "values": {"electronic_permittivity": null, "refractive_index": null, "principal_refractive_indices": null, "birefringence": null, "reflectance_below_the_gap": null, "electronic_polarisability_Å3_per_formula_unit": null, "electronic_permittivity_tensor": null, "born_charges_e": null}, "ground_state": {"method": "r²SCAN+rVV10", "program": "dft", "energy_above_hull_meV_per_atom": 48, "magnetic_order": "none"}, "notes_on_the_results": {"notes": ["The numbers that follow are only as calculated, and are too unsure to count as results. The response to a field didn't converge with the k-points of our usual mesh, and no finer one was run. In HSE06 the least direct gap is under our limit of 0.3 eV, below which the response to a field may not be converged.", "Electronic permittivity ε∞, with the ions held: 12.93 in the plane of a and b and 10.65 along c, with a mean of 12.17. Well below the gap and above the vibrations, the mean gives a refractive index of 3.489, and the birefringence is 0.333, with the lower index for a field along c.", "Born charges in e, as means over directions: Cd +2.34 (principal values +2.20, +2.20 and +2.64), Sn +2.42 (principal values +1.93, +2.67 and +2.67), Si +1.59, As −2.17 (principal values −3.24, −1.98 and −1.30).", "The crystal has no gap in r²SCAN+rVV10, and a separate run found one of 0.15 eV in HSE06. Band gap in HSE06, with spin–orbit coupling: none, or under 0.05 eV, against 0.15 eV without it.", "Where the gap without exact exchange is narrow or closed, as it is here, HSE06's electronic permittivity can be far off.", "The remaining notes are on the crystal's structure and ground state.", "Another structure of this formula, one from OQMD in space group I-4, lies 46 meV per atom below the crystal.", "The ground state's bands, in r²SCAN+rVV10, touch or overlap only slightly, and that functional can close a real gap."]}, "run_times": {"this_property": ["HSE06 single point (8 atoms, 36 k-points): 15 s on 16 vCPUs (AMD EPYC).", "HSE06 DFPT permittivity and Born charges with their ground state (8 atoms, 36 k-points): 18 min on 16 vCPUs (AMD EPYC).", "Together these used 5.0 vCPU-hours."]}}